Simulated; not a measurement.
{"formula": "Mg2NiPd9", "space_group": "P4/mmm", "property": "Bader charges", "method": {"name": "r²SCAN, with Bader's analysis of the density", "program": "our DFT code", "known_error": "In our tests on over 100 crystals, our DFT code's and VASP's mean charges of an element differed by 0.01 e in the median, and by about 0.3 e at most, in perchlorates, where our DFT code's match a calculation with all the electrons."}, "notes": ["Sites are numbered by element in the order of the structure's list, and are given only where an element's atoms differ by 0.05 e or more.", "A Bader charge is not an oxidation state: in a salt it's usually smaller, and in an alloy it also counts how the atoms share the space.", "Our own script averages the atoms' charges, and gives any maximum of the density on a bond between two like atoms of a non-metal or metalloid to those atoms.", "Electrons between the atoms, as in an electride, count as an atom's unless the density has a maximum there.", "The remaining notes are on the crystal's structure and ground state.", "r²SCAN can give a metal moments that are too large, or that the real one lacks, and can choose the wrong order."], "values": {"mean_charges_e": {"Mg": 1.62, "Ni": 0.38, "Pd": -0.4}, "charges_of_unlike_sites_e": {"Pd1": -0.11, "Pd2": -0.53, "Pd3": -0.56, "Pd4": -0.33}, "mean_basin_volumes_Å3": {"Mg": 5.3, "Ni": 11.2, "Pd": 17.3}}, "structure": {"cell": {"a": 3.895, "c": 11.694}, "sites": [["Mg", "2g", 0, 0, 0.3308], ["Ni", "1a", 0, 0, 0], ["Pd", "1c", 0.5, 0.5, 0], ["Pd", "2e", 0, 0.5, 0.5], ["Pd", "2h", 0.5, 0.5, 0.3294], ["Pd", "4i", 0, 0.5, 0.1589]], "relaxed_in": "r²SCAN", "starting_structure": "a calculated one from the Alexandria database"}, "ground_state": {"method": "r²SCAN", "program": "our DFT code", "energy_above_hull_meV_per_atom": 31, "magnetic_order": "ferromagnetic"}, "run_times": {"this_property": ["Our DFT code, r²SCAN single point with Bader charges (12 atoms, 800 k-points, spin-polarised): 52 s on 16 vCPUs (AMD EPYC)."]}}